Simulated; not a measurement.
{"formula": "Li8NbO6", "space_group": "P-1", "property": "electric field gradients and quadrupole couplings", "method": {"name": "r²SCAN", "program": "dft", "known_error": "In our tests on 74 crystals, none a known magnet or with a U, 83 quadrupole couplings lay typically 10% from the measured ones, but small ones can be far off, and in four salts with nearly degenerate d orbitals Fe's Mössbauer splittings were mostly 1.6 to 3 times too large."}, "notes": ["The gradients are for atoms at rest. Vzz is the tensor's principal value of largest size. A coupling is the size of eQVzz/h, for the isotope's tabulated quadrupole moment Q (Stone, IAEA, INDC(NDS)-0833, 2021). A site's number counts its element's sites in the structure's order.", "The gradients are those of the magnetic state, whose order, uneven filling of the orbitals or slight distortion can give a site a gradient or an asymmetry that the structure's symmetry forbids. Where it makes a site's atoms differ, the largest is given. An NQR line leaves out the hyperfine field of that order, which would split it.", "The remaining notes are on the crystal's structure and ground state.", "r²SCAN can choose the wrong magnetic order, or give one to a crystal that really has none."], "caution": "Some of these results are doubtful; see the notes after them.", "values": {"sites": {"Li1": {"Vzz_1e21_V_per_m2": -0.125, "asymmetry": 0.68, "isotope": "7Li", "quadrupole_coupling_size_MHz": 0.12, "highest_NQR_line_MHz": 0.065}, "Li2": {"Vzz_1e21_V_per_m2": -0.134, "asymmetry": 0.3, "isotope": "7Li", "quadrupole_coupling_size_MHz": 0.13, "highest_NQR_line_MHz": 0.066}, "Li3": {"Vzz_1e21_V_per_m2": -0.083, "asymmetry": 0.74, "isotope": "7Li", "quadrupole_coupling_size_MHz": 0.081, "highest_NQR_line_MHz": 0.044}, "Li4": {"Vzz_1e21_V_per_m2": -0.115, "asymmetry": 0.81, "isotope": "7Li", "quadrupole_coupling_size_MHz": 0.111, "highest_NQR_line_MHz": 0.061}, "Nb": {"Vzz_1e21_V_per_m2": 5.23, "asymmetry": 0.82, "Vzz_axis": "at 29° to its shortest bond (to O)", "isotope": "93Nb", "quadrupole_coupling_size_MHz": 40.5, "highest_NQR_line_MHz": 6.36}, "O1": {"Vzz_1e21_V_per_m2": -1.16, "asymmetry": 0.94, "isotope": "17O", "quadrupole_coupling_size_MHz": 0.718, "highest_NQR_line_MHz": 0.192}, "O2": {"Vzz_1e21_V_per_m2": -2.03, "asymmetry": 0.55, "isotope": "17O", "quadrupole_coupling_size_MHz": 1.26, "highest_NQR_line_MHz": 0.358}, "O3": {"Vzz_1e21_V_per_m2": 1.64, "asymmetry": 0.57, "isotope": "17O", "quadrupole_coupling_size_MHz": 1.02, "highest_NQR_line_MHz": 0.289}}}, "structure": {"cell": {"a": 5.332, "b": 5.453, "c": 5.923, "alpha": 91.19, "beta": 115.77, "gamma": 118.99}, "sites": [["Li", "2i", 0.1283, 0.2356, 0.637], ["Li", "2i", 0.263, 0.496, 0.3671], ["Li", "2i", 0.2999, 0.6317, 0.9748], ["Li", "2i", 0.4117, 0.8973, 0.6461], ["Nb", "1a", 0, 0, 0], ["O", "2i", 0.1298, 0.9057, 0.754], ["O", "2i", 0.1564, 0.7628, 0.2437], ["O", "2i", 0.4812, 0.3912, 0.2403]], "relaxed_in": "r²SCAN", "starting_structure": "a calculated one from the Materials Project"}, "ground_state": {"method": "r²SCAN", "program": "dft", "energy_above_hull_meV_per_atom": 57, "magnetic_order": "antiferromagnetic"}, "notes_on_the_results": {"notes": ["By Löwdin's projections, Nb's d orbitals hold 3.39 electrons, and dxy + dx²−y² − (dxz + dyz)/2 − dz² is +0.56, with z along the axis of Vzz. These counts move charge from anions to cations, so they compare only between sites with like neighbours, and to about 0.03 electron. A positive imbalance makes Vzz more positive, but uneven p orbitals, which aren't counted, often outweigh it.", "Where the asymmetry is near 1, Vzz's sign and axis say little.", "The remaining notes are on the crystal's structure and ground state.", "Without a U, the gap in r²SCAN of a compound with moments on an open d shell can be several times too narrow."]}, "run_times": {"this_property": ["r²SCAN single point with electric field gradients (30 atoms, 162 k-points, spin-polarised): 25 s on 16 vCPUs (AMD EPYC).", "r²SCAN single point (30 atoms, 162 k-points, spin-polarised): 35 s on 16 vCPUs (AMD EPYC).", "Together these used 16 vCPU-minutes."]}}